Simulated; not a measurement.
{"formula": "Tl2InAlF6", "space_group": "R-3", "property": "relaxed structure and formation energy", "method": {"name": "r²SCAN", "program": "our DFT code", "known_error": "On oxides and halides in our tests, it missed measured formation enthalpies by 0.07 eV per atom and volumes by 1% on average. Its competing phases and elements may have used any of our builds. Put on one zero, their energies agreed within 0.13 meV per atom in nine of ten, but about one magnetic run in fifty ended in another state."}, "notes": ["A learned potential took the relaxation's first steps, and DFT finished it. No distortion of lower symmetry was looked for, except any that an order of spins or orbitals brings, so the crystal may be unstable against one.", "The values with spin–orbit coupling rest on a further run, with no atom moved. All the others leave it out. In our tests on six compounds, our DFT code and VASP differed by 0.01 eV per atom on average in the coupling's effect on the formation energy.", "The hull is built from a list of measured and predicted phases of these elements, in the same method. Most of those were relaxed by a learned potential and then loosely by DFT, which in a few left the potential's cell as it was.", "Without spin–orbit coupling, which lowers free atoms of Tl, Pb, Bi and Po, the cohesive energy is too high.", "Through its 9 F, Tl shares faces with 1 In and 1 Al, edges with 6 Tl, 3 In and 3 Al, and corners with 6 Tl. Through its 6 F, In shares faces with 2 Tl, edges with 6 Tl, and corners with 6 Al. Through its 6 F, Al shares faces with 2 Tl, edges with 6 Tl, and corners with 6 In.", "Our list of phases has no other structure of this formula, so none was compared.", "Without spin–orbit coupling, the gap in r²SCAN of a halide of Tl or Pb is typically about 10% too narrow.", "With spin–orbit coupling a gap in r²SCAN is usually too narrow, so it needn't be nearer the real one than the gap without."], "values": {"formation_energy_eV_per_atom": -2.685, "energy_above_hull_meV_per_atom": 46, "cohesive_energy_eV_per_atom": 4.23, "band_gap_eV": 3.09, "gap_is_direct": false, "least_direct_gap_eV": 3.41, "density_g_per_cm3": 6.53, "volume_Å3_per_atom": 16.91, "magnetic_order": "none", "formation_energy_with_spin_orbit_eV_per_atom": -2.645, "band_gap_with_spin_orbit_eV": 2.89, "least_direct_gap_with_spin_orbit_eV": 3.23, "dimensions_of_bonding": 3, "is_polar": false, "nearest_neighbours_Å": {"Al–F": 1.82, "In–F": 2.67, "Tl–F": 2.83}, "neighbours": {"Tl": "9 F (3 at 2.83, 3 at 2.84 and 3 at 3.27 Å) [3 more F at 3.68 Å]", "In": "6 F at 2.67 Å [InF₆ octahedron, angles 81 to 99°]", "Al": "6 F at 1.82 Å [AlF₆ octahedron]", "F": "1 Al at 1.82 Å, 1 In at 2.67 Å and 3 Tl (1 at 2.83, 1 at 2.84 and 1 at 3.27 Å)"}, "shortest_distances_of_other_pairs_Å": {"Tl–Al": 3.49, "Tl–In": 3.58}, "lowest_mixture_of_other_formulas": [{"formula": "TlAlF4", "space_group": "C2/c", "share_of_atoms": 0.5, "formation_energy_eV_per_atom": -3.263, "structure_is_from": "the Materials Project"}, {"formula": "TlInF3", "space_group": "I4/mmm", "share_of_atoms": 0.278, "formation_energy_eV_per_atom": -2.316, "structure_is_by_analogy": true}, {"formula": "Tl3AlF6", "space_group": "Pnma", "share_of_atoms": 0.167, "formation_energy_eV_per_atom": -2.735, "structure_is_by_analogy": true}, {"formula": "TlIn4", "space_group": "C2/m", "share_of_atoms": 0.056, "formation_energy_eV_per_atom": -0.016, "structure_is_by_analogy": true}], "energy_above_that_mixture_meV_per_atom": 46}, "structure": {"cell": {"a": 6.436, "c": 14.138}, "sites": [["Tl", "6c", 0, 0, 0.2533], ["In", "3a", 0, 0, 0], ["Al", "3b", 0, 0, 0.5], ["F", "18f", 0.0605, 0.2535, 0.5753]], "relaxed_in": "r²SCAN", "before_relaxation": {"source": "a calculated one from the Alexandria database", "space_group": "R-3", "cell": {"a": 6.525, "c": 14.524}, "sites": [["Tl", "6c", 0, 0, 0.2546], ["In", "3a", 0, 0, 0], ["Al", "3b", 0, 0, 0.5], ["F", "18f", 0.059, 0.2537, 0.5741]]}}, "notes_on_the_results": {"notes": ["The formation energy is relative to hcp Tl, tetragonal In, fcc Al and F₂ molecules.", "No moments survive from a start with parallel spins.", "The band gap is indirect, from Γ to a point near k = (0.73, −0.47, 0.49). The least direct gap lies at a point near k = (0.73, −0.47, 0.49). Here k is in the reciprocal axes of the conventional cell."]}, "run_times": {"relaxation_and_ground_state": ["The learned potential PET-MAD, first guess at the structure, which DFT may not use (10 atoms): 12 s on 4 vCPUs (AMD EPYC).", "Our DFT code, r²SCAN single point, 2 runs (10 atoms): 7 s (50 k-points) and 10 s (4×4×4 k-mesh, spin-polarised) on 4 vCPUs (Intel Xeon).", "Our DFT code, r²SCAN relaxation (10 atoms, 4×4×4 k-mesh, 7 steps): 14 s on 4 vCPUs (Intel Xeon).", "Our DFT code, r²SCAN relaxation (10 atoms, 6×6×6 k-mesh, 2 steps): 8 s on 16 vCPUs (Intel Xeon).", "Our DFT code, r²SCAN single point with band energies, 3 runs (10 atoms, 4×4×4 k-mesh): from 10 s (bands at 33 k-points) to 12 s (bands at 30 k-points) on 4 vCPUs (Intel Xeon), summing to 34 s.", "Our DFT code, r²SCAN+SOC single point with band energies, 2 runs (10 atoms, 50 k-points): 7 s (bands at 11 k-points) and 12 s (with a search for the band edges over many further k-points) on 16 vCPUs (Intel Xeon).", "Together these used 12 vCPU-minutes."]}}